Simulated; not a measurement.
{"formula": "LuPtIn", "space_group": "P-62m", "property": "phonon-limited electrical resistivity", "method": {"name": "Harmonic phonons and their coupling to the electrons by linear response in r²SCAN, without spin–orbit coupling, and then the Boltzmann equation, whose result our own script scales to the converged plasma energy", "program": "dft", "known_error": "In our tests it gave 0.35 to 1.6 times the measured resistivities of 37 compounds, and typically 0.85 times."}, "notes": ["The mesh of phonons stands for a supercell 11 Å wide. The electrons' smearing of 0.4 eV, with which the phonons were calculated, can hide a weak charge-density wave. For the sums over the Fermi surface, the phonons and their coupling were interpolated onto a much denser mesh.", "The resistivity that is given without an axis is the inverse of the conductivity's mean over directions, the mean free path is a mean too, and the plasma energy a root mean square.", "Spin–orbit coupling is left out, which may matter with Pt.", "In our tests on 20 superconductors, λ in r²SCAN was typically 1.5 times the value inferred from experiment."], "caution": "Some of these results are doubtful; see the notes after them.", "values": {"resistivity_300K_microohm_cm": 35, "resistivity_by_axis_300K_microohm_cm": {"a": 54, "c": 21}, "resistivity_rise_300K_percent_per_K": 0.34, "resistivity_77K_microohm_cm": 7.3, "resistivity_of_8nm_wire_along_best_of_three_axes_300K_microohm_cm": 25, "current_weighted_mean_free_path_300K_nm": 5.2, "drude_lifetime_300K_fs": 8.0, "electronic_thermal_conductivity_by_wiedemann_franz_300K_W_per_m_K": 21, "plasma_energy_eV": 4.2, "plasma_energy_by_axis_eV": {"a": 3.3, "c": 5.5}, "root_mean_square_fermi_speed_1e6_m_per_s": 0.45, "states_of_both_spins_at_fermi_level_per_eV_per_atom": 0.67, "electron_phonon_coupling_lambda": 0.51, "transport_electron_phonon_coupling": 0.53, "phonon_energy_below_which_half_of_the_transport_coupling_lies_meV": 10, "phonon_energy_below_which_half_of_the_resistivity_at_77K_lies_meV": 9.8}, "structure": {"cell": {"a": 7.573, "c": 3.762}, "sites": [["Lu", "3f", 0.404, 0, 0], ["Pt", "1a", 0, 0, 0], ["Pt", "2d", "1/3", "2/3", 0.5], ["In", "3g", 0.7365, 0, 0.5]], "relaxed_in": "r²SCAN", "starting_structure": "a calculated one from the Materials Project"}, "ground_state": {"method": "r²SCAN", "program": "dft", "energy_above_hull_meV_per_atom": 0, "magnetic_order": "none"}, "notes_on_the_results": {"notes": ["In μΩ cm, the resistivity is 1207 times the transport coupling, λ_tr, over the square of the plasma energy in eV, times 0.98 for how fully 300 K excites the phonons, and times 0.98 for the rest: the current favours the states that scatter least, and the bands change within kT of the Fermi level. The rise with temperature and the value at 77 K are by Ziman's formula, which at 77 K lay 10 to 80% above the full Boltzmann equation in our tests.", "The wire is a square one along c, the best of three directions at right angles, whose walls scatter every electron diffusely. Wires in other directions may differ: in our two tests on cubic metals, they gave up to 7% more in NiAl, and about twice as much in ReO₃.", "The mean free path isn't scaled to the converged plasma energy, and its convergence with the mesh for the Fermi surface wasn't checked. With an eighth of the points on the mesh for the Fermi surface, the resistivity comes out within 1%, and the wire's differs by 1%. The full mesh's density of states is within 3% of the converged one. The phonons' own mesh wasn't refined. At q = (0, 0, 0.5) and q = (0.5, 0, 0.5) in the reciprocal axes of the cell that is given, where a distortion would double the primitive cell, the phonons are merely interpolated, so an instability there could be missed."]}, "run_times": {"this_property": ["r²SCAN single point, 2 runs (9 atoms): 10 s (54 k-points) and 32 s (637 k-points) on 4 vCPUs (Intel Xeon).", "r²SCAN relaxation (9 atoms, 250 k-points, 7 steps): 59 s on 4 vCPUs (Intel Xeon).", "r²SCAN relaxation (9 atoms, 637 k-points, 5 steps): 17 s on 16 vCPUs (AMD EPYC).", "r²SCAN DFPT electron–phonon coupling with its ground state, Boltzmann resistivity and Eliashberg equations (9 atoms, 324 k-points, 12-point q-mesh, 6,144-point fine k- and q-mesh): 20 min on 60 vCPUs (Intel Xeon).", "Together these used 20 vCPU-hours."]}}